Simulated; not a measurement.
{"formula": "V2OF4", "space_group": "C2/c", "property": "electric field gradients and quadrupole couplings", "method": {"name": "r²SCAN+U (U = 1 eV on V)", "program": "dft", "known_error": "In our tests on 74 crystals, none a known magnet or with a U, 83 quadrupole couplings lay typically 10% from the measured ones, but small ones can be far off, and in four salts with nearly degenerate d orbitals Fe's Mössbauer splittings were mostly 1.6 to 3 times too large."}, "notes": ["The gradients are for atoms at rest. Vzz is the tensor's principal value of largest size. A coupling is the size of eQVzz/h, for the isotope's tabulated quadrupole moment Q (Stone, IAEA, INDC(NDS)-0833, 2021). A site's number counts its element's sites in the structure's order.", "The gradients are those of the magnetic state, whose order, uneven filling of the orbitals or slight distortion can give a site a gradient or an asymmetry that the structure's symmetry forbids. Where it makes a site's atoms differ, the largest is given. An NQR line leaves out the hyperfine field of that order, which would split it.", "The remaining notes are on the crystal's structure and ground state.", "In our tests on five chlorides and bromides, the gap in r²SCAN with a U was up to 1.5 eV too narrow. We have tested no fluoride, whose gap may be several eV too narrow.", "r²SCAN+U can choose the wrong magnetic order, or give one to a crystal that really has none."], "caution": "The crystal's structure or ground state is in some doubt; see the notes after the results.", "structure": {"cell": {"a": 12.613, "b": 4.823, "c": 5.559, "beta": 104.22}, "sites": [["V", "8f", 0.136, 0.2429, 0.281], ["O", "4e", 0, 0.1367, 0.25], ["F", "8f", 0.1136, 0.4162, 0.9532], ["F", "8f", 0.2022, 0.0826, 0.631]], "relaxed_in": "r²SCAN+U (U = 1 eV on V)", "starting_structure": "a calculated one from the Alexandria database"}, "values": {"sites": {"V": {"Vzz_1e21_V_per_m2": 2.82, "asymmetry": 0.78, "Vzz_axis": "at 77° to its shortest bond (to O)", "isotope": "51V", "quadrupole_coupling_size_MHz": 3.55, "highest_NQR_line_MHz": 0.711}, "O": {"Vzz_1e21_V_per_m2": -1.36, "asymmetry": 0.26, "isotope": "17O", "quadrupole_coupling_size_MHz": 0.841, "highest_NQR_line_MHz": 0.249}, "F1": {"Vzz_1e21_V_per_m2": 10.4, "asymmetry": 0.18}, "F2": {"Vzz_1e21_V_per_m2": -8.06, "asymmetry": 0.48}}}, "ground_state": {"method": "r²SCAN+U", "program": "dft", "energy_above_hull_meV_per_atom": 68, "magnetic_order": "antiferromagnetic"}, "notes_on_the_results": {"notes": ["By Löwdin's projections, V's d orbitals hold 3.23 electrons, and dxy + dx²−y² − (dxz + dyz)/2 − dz² is +0.13, with z along the axis of Vzz. These counts move charge from anions to cations, so they compare only between sites with like neighbours, and to about 0.03 electron. A positive imbalance makes Vzz more positive, but uneven p orbitals, which aren't counted, often outweigh it.", "The remaining notes are on the crystal's structure and ground state.", "The electrons with a U may settle in several states, and this is the lowest that a search found in this cell."]}, "run_times": {"this_property": ["r²SCAN+U single point with electric field gradients (28 atoms, 144 k-points, spin-polarised): 52 s on 16 vCPUs (AMD EPYC).", "r²SCAN+U single point (28 atoms, 144 k-points, spin-polarised): 70 s on 16 vCPUs (AMD EPYC).", "Together these used 33 vCPU-minutes."]}}